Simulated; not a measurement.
{"formula": "BaBiSbO6", "space_group": "P-31c", "property": "point defect", "of": {"defect": "O vacancy"}, "method": {"name": "r²SCAN supercell at one k-point, searched from several starting structures in PBEsol, corrected for its size, and set against HSE06's band edges", "program": "VASP 6.6.1, with our DFT code for the band edges and the permittivity, and pydefect 0.10.1 for the correction", "known_error": "Seven anion vacancies' levels were 0.6 eV from measured ones on average; formation energies were 0.5 eV off for Schottky and Frenkel pairs, nearly all in halides, and a like calculation of neutral oxygen vacancies was 0.8 eV off."}, "notes": ["Charges from +2 to 0 were calculated, in a supercell of 54 atoms whose images lie 9.5 Å apart. There, at one mean-value k-point, away from Γ, VASP relaxed six defect structures with PBEsol, and then, with r²SCAN, the best at each charge that the defect held. A relaxation stops, often at its first step in the second functional, once it is predicted to gain under 4 meV more in the first or 8 meV in the second, and that gain is counted. One that runs out of steps may have up to 50 meV left. The size correction (after Kumagai and Oba) uses a static permittivity of 8.1 to 11.6 by axis.", "In such a compound of Bi, HSE06's gap may be too wide as well as too narrow, and the levels' depths err with it. The edges' error also passes into the formation energies of charged states, and of those with a shallow or localised carrier.", "The remaining notes are on the crystal's structure and ground state.", "The gap in r²SCAN is typically 20 to 30% too narrow, by our tests."], "caution": "Some of these results are doubtful; see the notes after them.", "values": {"host_band_gap_eV": 3.36, "stable_charges": [2, 1, 0], "further_charges_may_be_stable": true, "transition_levels": [{"charges": "+2/+1", "above_valence_band_eV": 1.57, "below_conduction_band_eV": 1.79}, {"charges": "+1/0", "above_valence_band_eV": 1.86, "below_conduction_band_eV": 1.5}], "formation_energy_with_fermi_level_at_valence_band_top_eV": {"+2": -1.61, "+1": -0.04, "0": 1.82}, "formation_energy_with_fermi_level_in_mid_gap_eV": 1.64, "growth_for_these_energies": {"chemical_potentials_from_elements_at_0_K_eV": {"O": -0.15}, "in_equilibrium_with": ["solid BaBi₂O₆ (structure by analogy)", "solid Bi₄O₇ from the Materials Project", "solid Ba₂Bi₂O₇ (structure by analogy)"]}, "unpaired_electrons": {"+2": 0, "+1": 1, "0": 0}, "capture_of_a_carrier": {"charge_before": 2, "captures": "electron", "zero_phonon_line_eV": 1.79, "relaxation_energy_eV": 1.1, "mean_phonon_energy_meV": 39, "huang_rhys_factor": 28.2, "classical_barrier_to_nonradiative_capture_eV": 0.11, "emission_peak_if_radiative_eV": 0.69, "emission_width_at_300_K_eV": 0.61}}, "structure": {"cell": {"a": 5.469, "c": 11.574}, "sites": [["Ba", "2b", 0, 0, 0], ["Bi", "2c", "1/3", "2/3", 0.25], ["Sb", "2d", "2/3", "1/3", 0.25], ["O", "12i", 0.0149, 0.39, 0.6507]], "relaxed_in": "r²SCAN", "starting_structure": "a calculated one from the Alexandria database"}, "ground_state": {"method": "r²SCAN", "program": "our DFT code", "energy_above_hull_meV_per_atom": 3, "magnetic_order": "none"}, "notes_on_the_results": {"notes": ["Aligned by the mean electrostatic potential, HSE06's valence-band top lies 0.77 eV below r²SCAN's, and its conduction-band bottom 0.26 eV above r²SCAN's, whose gap is 2.32 eV with the supercell's settings. These values leave out spin–orbit coupling, which widens the ground state's gap by 0.03 eV. Unless it is said below, a deep level stays put while those edges move, so its depth changes by that edge's shift.", "At a charge of +2, its nearest Sb (at first 2.00 Å away) moves about 0.3 Å outwards, and its nearest Bi (at first 2.11 Å away) moves about 0.3 Å outwards. At a charge of +1, with one unpaired electron and 91% of the atoms' spin on four O and one Bi, its nearest Sb (at first 2.00 Å away) moves about 0.4 Å outwards, and its nearest Bi (at first 2.11 Å away) moves by under 0.05 Å on average. At a charge of 0, its nearest Sb (at first 2.00 Å away) moves about 0.4 Å outwards, and its nearest Bi (at first 2.11 Å away) moves about 0.2 Å inwards.", "By these energies the crystal can't form from O₂ at 1000 K and 1 bar (−1.10 eV for O), so, of the growths that its competing phases allow, the one that needs the least of that gas is taken, whether or not it is the best. These energies put the crystal 3 meV per atom above its competing phases of other formulas, which is within the functional's error, so it is taken as level with them, which narrows the chemical potentials' range or fixes them.", "At a charge of +2 the defect can capture an electron from the conduction-band bottom, which frees 1.79 eV. The atoms then move, by 6.2 amu^½ Å in mass-weighted distance, and give 1.10 eV to phonons, so the emission peaks at 0.69 eV. Of that relaxation, 0.35 eV is the correction for the cell's size, mostly for the ions' polarisation beyond it. The motion and its forces are only those within the cell. By the forces that set off that motion, the phonons' mean energy is 39 meV, and so the Huang–Rhys factor is 28. That makes the band 0.49 eV wide at half its height in the cold, and 0.61 eV at 300 K. The two states' parabolas cross 0.11 eV up, which is the classical barrier to capture without light. Any error in HSE06's gap passes into these energies. Stiff modes rule the phonons' mean energy, so the Huang–Rhys factor is a lower bound. The electron is taken from its band's edge, though by this method it first traps itself in this crystal, by 0.37 eV, which would lower the zero-phonon line by as much. In our tests in GaN, this method's emission peaks were 0.15 to 0.9 eV too low.", "No run was made at a negative charge, since the search stops where PBEsol shows no level of the defect's own for more electrons, so such a state isn't ruled out.", "With the Fermi level less than 0.80 eV above the valence-band top its energy is below zero, so it would form until it had pushed the Fermi level back."]}, "run_times": {"this_property": ["Our DFT code, r²SCAN single point (18 atoms, 48 k-points): 9 s on 4 vCPUs (AMD EPYC).", "Our DFT code, HSE06 single point with band energies (18 atoms, 48 k-points, bands at 1 k-point): 61 s on 16 vCPUs (AMD EPYC).", "Our DFT code, r²SCAN single point with band energies (18 atoms, 75 k-points, bands at 4 k-points): 12 s on 4 vCPUs (AMD EPYC).", "Our DFT code, r²SCAN DFPT Γ-point phonons, permittivity and Born charges with their ground state (18 atoms, 75 k-points, further k-points of its own for the field's response): 55 s on 16 vCPUs (AMD EPYC).", "pydefect, finite-size charge corrections, 8 runs: 2 to 3 s each on 4 vCPUs (AMD EPYC), summing to 20 s.", "Its runs, timed or not, include those on the perfect crystal, and any on an element, but not those behind its hull of competing phases."]}}